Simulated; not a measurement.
{"formula": "YbTcRhSi2", "space_group": "I-4m2", "property": "plasma frequency and Fermi velocity", "method": {"name": "r²SCAN", "program": "The DFT code and BoltzTraP2 26.3.1", "known_error": "In our tests on 28 metals, its plasma frequencies missed the measured ones by 13% in the median and were mostly too high, most of all in the magnets Fe and FeSn, at 1.7 and 2.6 times the measured."}, "notes": ["BoltzTraP2 interpolated the bands from 988 irreducible k-points. The sums over the Fermi surface are at 300 K, without spin–orbit coupling. The plasma frequency is Drude's, unscreened. All electrons are taken to have one mean free path λ, which isn't calculated. Correlations that make electrons heavier are left out.", "These are the figures of the magnetic order that is given, and can change much with that order.", "The remaining notes are on the crystal's structure and ground state.", "r²SCAN binds trivalent Yb too weakly, by about 0.6 eV for each Yb atom beyond its usual error, and divalent YbCl₂ by 0.4, in our tests against measurement. It also puts Yb's filled 4f levels too high, which narrows the gap of a compound of divalent Yb or closes it."], "caution": "The crystal's structure or ground state is in some doubt; see the notes after the results.", "structure": {"cell": {"a": 4.183, "c": 9.592}, "sites": [["Yb", "2a", 0, 0, 0], ["Tc", "2c", 0, 0.5, 0.25], ["Rh", "2d", 0, 0.5, 0.75], ["Si", "4e", 0, 0, 0.3682]], "relaxed_in": "r²SCAN", "starting_structure": "a calculated one from the Open Quantum Materials Database"}, "values": {"plasma_frequency_eV": 2.08, "rms_fermi_velocity_1e5_m_per_s": 1.57, "resistivity_times_mean_free_path_1e-16_ohm_m2": 24.1, "lowest_plasma_frequency_eV": 1.47, "highest_plasma_frequency_eV": 2.33, "resistivity_times_mean_free_path_along_best_axis_1e-16_ohm_m2": 19.8, "resistivity_times_mean_free_path_along_worst_axis_1e-16_ohm_m2": 43.0}, "ground_state": {"method": "r²SCAN", "program": "dft", "energy_above_hull_meV_per_atom": 0, "magnetic_order": "antiferromagnetic", "kind_of_order_is_decided_in_this_method": false}, "notes_on_the_results": {"notes": ["The plasma frequency is 2.33 eV in the ab plane and 1.47 along c, with a root mean square of 2.08. On their own k-mesh, these sums have 1.13 states per eV and atom at the Fermi level.", "The resistivity times λ is 19.8 × 10⁻¹⁶ Ω m² in the ab plane and 43.0 along c, with a harmonic mean of 24.1.", "The remaining notes are on the crystal's structure and ground state.", "The magnetic order is undecided, since the lowest states are too close to rank with confidence. DFT often gives a metal weak moments that the real one lacks, so this one's may not be real.", "Spin–orbit coupling takes the ground state's density of states at the Fermi level from 1.02 to 1.84 per eV per atom. So large a change may come from a sharp peak, and is then unreliable.", "Spin–orbit coupling takes the ground state's largest spin moment from 0.30 to 0.20 μB."]}, "run_times": {"this_property": ["r²SCAN single point with band energies, 6 runs (10 atoms, 576 k-points, spin-polarised): from 54 s (bands at 134 k-points) to 2.2 min (bands at 414 k-points) on 16 vCPUs (Intel Xeon), summing to 8.0 min.", "BoltzTraP2, band interpolation and Boltzmann transport, 3 runs (10 atoms, 20 bands): from 10 s (414 irreducible k-points) to 11 s (988 irreducible k-points) on 4 vCPUs (AMD EPYC), summing to 32 s.", "Together these used 2.2 vCPU-hours."]}}